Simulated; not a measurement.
{"formula": "TaGa2Al", "space_group": "I-4m2", "property": "optical response and colour of a metal", "method": {"name": "r²SCAN", "program": "dft", "known_error": "In our tests on 21 metals, its reflectance near 633 nm missed the measured one by 4 percentage points in the median, but by 19 to 28 in copper, TiN and AuAl₂, and in an earlier test by 38 in VN."}, "notes": ["The spectrum is that of independent particles, without local fields or spin–orbit coupling. The free electrons' damping isn't calculated, but taken as 0.1 eV. The transitions between bands are smeared by 0.1 eV, and their lifetimes, which would smooth peaks and dips, are left out.", "A reflectance is a flat surface's at normal incidence, and the colour is that of its mirror reflection in daylight. They and ε are means over polarisations. The film is free-standing and has that mean ε, and the sunlight is AM1.5G. The sphere is far smaller than the wavelength, and a value for a range is a mean over photon energy.", "The lowest plasmon is taken as the first energy at which ε₁ rises through zero with an ε₂ under 2, or under 5 if that zero is sharp. The strongest peak of energy loss can lie far higher. Over 8 eV ε₁ often grazes zero, so the plasmon can be many eV wide, and another zero could have counted. Its energy hasn't been tested against measurement."], "structure": {"cell": {"a": 3.792, "c": 8.642}, "sites": [["Ta", "2a", 0, 0, 0], ["Ga", "2b", 0, 0, 0.5], ["Ga", "2c", 0, 0.5, 0.25], ["Al", "2d", 0, 0.5, 0.75]], "relaxed_in": "r²SCAN", "starting_structure": "a calculated one from the Alexandria database"}, "values": {"unscreened_plasma_energy_of_free_electrons_eV": 2.19, "least_unscreened_plasma_energy_over_polarisations_eV": 1.94, "polarisation_of_plasmon_and_onset": "across c", "lowest_plasmon_eV": 16.1, "interband_onset_eV": null, "reflectance_percent": {"450 nm": 56, "550 nm": 51, "633 nm": 53, "650 nm": 53}, "permittivity_at_633_nm": {"ε1": 24, "ε2": 25}, "interband_ε2": {"0.5 eV": 4.8, "0.75 eV": 8.7, "1 eV": 14, "1.25 eV": 13, "1.5 eV": 13, "2 eV": 25, "3 eV": 30, "5 eV": 18}, "colour_CIELAB": {"L*": 77, "a*": 3, "b*": -3, "C*": 4}, "sunlight_absorbed_by_an_opaque_piece_percent": 49, "daylight_through_a_10_nm_film_percent": 16, "width_of_hyperbolic_range_eV": 0.0, "absorption_of_a_small_sphere_in_water_um2_per_um3": {"400 to 700 nm": 5.1, "700 to 1350 nm": 1.9}, "mean_interband_ε2_from_800_to_2500_nm": 11}, "ground_state": {"method": "r²SCAN", "program": "dft", "energy_above_hull_meV_per_atom": 0, "magnetic_order": "none"}, "notes_on_the_results": {"notes": ["The DFT code found the electrons' ground state again for the spectrum, with its own PAW datasets, at the structure that an earlier build had relaxed. The spectrum's ε₁ includes, at each photon energy, the part from the empty bands above those that are summed, and from the atoms' cores where their datasets allow that.", "The free electrons' plasma energy is 2.19 eV (2.3 across c and 1.9 along c). The plasmon is given for light polarised across c, where the crystal conducts best. That polarisation's ε₁ first rises through zero at 0.43 eV, but with an ε₂ of 12 that is too damped to count as a plasmon. The lowest zero that is sharp, or has little loss, is the plasmon at 16.10 eV.", "Up to 8 eV, the mean ε₂ of the transitions between bands has local peaks of 25 at 2.0 eV and 33 at 3.2 eV. For light polarised across c, the ε₂ of the transitions between bands is already over 1 at 0.3 eV, the lowest energy that is looked at, so no onset is given. A clear window, in which it stays under 1 just above the plasmon, is looked for only where the plasmon lies under 5 eV.", "At 633 nm, by axis, ε is 22 + 18i across c and 27 + 41i along c. Depending on the polarisation, it reflects 49% across c and 61% along c, a contrast of 12 points.", "The absorption of a small sphere of it in water has no strong, clear peak between 0.5 and 5 eV, but rises to 31 μm² per μm³ by 5 eV. The sphere's plasmon needs ε₁ near −3.5 and a small ε₂.", "From 3.00 eV to 4.07 eV, ε₁ is negative for one polarisation and positive for another, and that is the widest of several such stretches. But to count as hyperbolic it has to be larger in size than ε₂ in both, and no such range is 0.05 eV wide. Within that stretch it comes nearest at 3.46 eV, where ε is 6.3 + 33i across c and −4.4 + 24i along c."]}, "run_times": {"this_property": ["r²SCAN single point with independent-particle optics (4 atoms, 972 k-points, 26 empty bands, k·p interpolation between 486 of the k-points): 25 s on 16 vCPUs (Intel Xeon)."]}}